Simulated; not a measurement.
{"formula": "TlRu(SO4)2", "space_group": "R-3", "property": "band gap", "method": {"name": "HSE06, without phonons or spin–orbit coupling", "program": "dft", "known_error": "In our one test on a magnet of a 4d or 5d metal HSE06's gap was about 2 eV wider than the measured one, and in 44 magnetic insulators of 3d metals it missed by 0.7 eV on average."}, "notes": ["Whether the gap is direct is judged in the zone of the magnetic cell, which is twice as large as the crystal's primitive cell and folds its bands.", "Spin–orbit coupling, which is left out, may narrow this gap.", "In our tests on 202 insulators with thallium, it took 0.15 eV off the gap in the median, and up to 1.0.", "Excitations within a partly filled d shell can absorb light far below this gap.", "An atomic sphere holds only a third to three quarters of a 4d or 5d ion's spin.", "The remaining notes are on the crystal's structure and ground state.", "The magnetic orders were compared without spin–orbit coupling, which is strong on Ru, and can change which is lowest.", "r²SCAN can choose the wrong magnetic order, or give one to a crystal that really has none."], "caution": "The crystal's structure or ground state is in some doubt; see the notes after the results.", "values": {"band_gap_eV": 2.68, "gap_type": "indirect", "least_direct_gap_eV": 2.73, "band_gap_with_spin_orbit_eV": null, "sizes_of_the_largest_moments_within_atomic_spheres_μB": {"Ru": 0.66}}, "structure": {"cell": {"a": 4.783, "c": 25.207}, "sites": [["Tl", "3a", 0, 0, 0], ["Ru", "3b", 0, 0, 0.5], ["S", "6c", 0, 0, 0.2345], ["O", "6c", 0, 0, 0.2922], ["O", "18f", 0.0162, 0.3027, 0.215]], "relaxed_in": "r²SCAN", "starting_structure": "a calculated one, made by putting other elements into a structure from the Materials Project or the Crystallography Open Database and relaxing it with the learned potential PET-OMat"}, "ground_state": {"method": "r²SCAN", "program": "dft", "energy_above_hull_meV_per_atom": 0, "band_gap_eV": 0.98, "band_gap_with_spin_orbit_eV": 0.96, "magnetic_order": "antiferromagnetic", "kind_of_order_is_decided_in_this_method": false}, "notes_on_the_results": {"notes": ["HSE06 with spin–orbit coupling isn't set up here for magnets. The change that the coupling makes in r²SCAN would leave a gap of 2.66 eV, but what it does to this partly filled shell there needn't hold in HSE06.", "The remaining notes are on the crystal's structure and ground state.", "The magnetic order is undecided, since the lowest states are too close to rank with confidence.", "The gap depends on the order: in r²SCAN and on the same k-points, another state, with a net moment of 1.0 μB per formula unit, has a gap that is 0.11 eV narrower."]}, "run_times": {"this_property": ["HSE06 single point with band energies (24 atoms, 30 k-points, bands at 7 k-points, spin-polarised): 66 s on 16 vCPUs (AMD EPYC)."]}}